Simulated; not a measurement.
{"formula": "YN", "space_group": "Fm-3m", "property": "Seebeck coefficient against doping and temperature", "of": {"carriers": "electrons"}, "method": {"name": "Boltzmann equation at a constant relaxation time, on r²SCAN's bands with spin–orbit coupling", "program": "The DFT code and BoltzTraP2 26.3.1", "known_error": "In our tests on 18 doped crystals with gaps under 1 eV in r²SCAN, it missed 76 measured coefficients by 24 μV/K in the median, and nine in ten by under 100."}, "notes": ["BoltzTraP2 interpolated the bands from 177 k-points that symmetry leaves distinct, and misses further points near the edges by about 1 meV.", "The undoped values hang on the gap, and the coefficient above all on the assumption that electrons and holes have the same relaxation time. At 300 K they hold only for a perfect crystal, since a real one's defects can outnumber so few carriers. At 300 K the coefficient can be tens of μV/K off, since the sums count no state over 18 kT from the Fermi level.", "Each mass is that of one parabolic band with as many electrons and the same conductivity or Seebeck coefficient. Those are of the electrons alone, and count the undoped crystal's own among them.", "While one sign of carrier conducts, the coefficient depends on how the relaxation time changes with energy, and not on its length. The second set of values has scattering in proportion to the density of states, which in doped crystals missed measurements by more, nearly always falling short, and sometimes had the wrong sign.", "The highest power factor is sought among the dopings of 10¹⁷ to 10²¹ per cm³ that give the coefficient the carriers' own sign, and leave the Fermi level within 0.5 eV of the gap.", "Doping only moves the Fermi level in the static crystal's bands, which is crude at 10²¹ per cm³. Phonon drag and polarons are left out, and whether the crystal can be so doped or so heated isn't calculated."], "caution": "Some of these results are doubtful; see the notes after them.", "values": {"net_doping_per_cm3": [1e+18, 1e+19, 1e+20, 1e+21], "seebeck_coefficient_microvolt_per_K": {"300 K": [-435, -243, -86, -22], "600 K": [-493, -331, -151, -45], "900 K": [-219, -345, -198, -66]}, "seebeck_coefficient_with_scattering_by_density_of_states_microvolt_per_K": {"300 K": [-383, -195, -54, -9], "600 K": [-458, -279, -106, -20], "900 K": [-324, -313, -147, -32]}, "conductivity_over_relaxation_time_1e18_per_ohm_m_s": {"300 K": [0.12, 1.2, 11, 85], "600 K": [0.12, 1.1, 11, 85], "900 K": [0.5, 1.2, 10, 84]}, "undoped_seebeck_coefficient_microvolt_per_K": {"300 K": -477, "600 K": -244, "900 K": -163}, "undoped_seebeck_coefficient_with_scattering_by_density_of_states_microvolt_per_K": {"300 K": -716, "600 K": -415, "900 K": -306}, "undoped_conductivity_over_relaxation_time_1e18_per_ohm_m_s": {"300 K": 5.6e-05, "600 K": 0.04, "900 K": 0.47}, "undoped_carriers_of_each_sign_per_cm3": {"300 K": 330000000000000.0, "600 K": 2.4e+17, "900 K": 3e+18}, "fermi_level_above_the_conduction_band_bottom_eV": {"300 K": [-0.07, 0.0, 0.11, 0.47], "600 K": [-0.19, -0.07, 0.09, 0.46], "900 K": [-0.23, -0.15, 0.06, 0.45]}, "conductivity_mass_in_electron_masses": {"300 K": [0.23, 0.23, 0.25, 0.33], "600 K": [0.24, 0.25, 0.26, 0.33], "900 K": [0.26, 0.26, 0.27, 0.34]}, "seebeck_mass_in_electron_masses": {"300 K": [0.64, 0.64, 0.65, 0.74], "600 K": [0.65, 0.65, 0.67, 0.75], "900 K": [0.67, 0.67, 0.68, 0.75]}, "highest_power_factor_over_relaxation_time_1e10_W_per_m_K2_s": {"300 K": 9.3, "600 K": 25, "900 K": 45}, "doping_at_that_power_factor_per_cm3": {"300 K": 4e+19, "600 K": 1e+20, "900 K": 2e+20}, "seebeck_coefficient_at_that_power_factor_microvolt_per_K": {"300 K": -132, "600 K": -136, "900 K": -137}, "gap_of_these_bands_eV": 0.56}, "structure": {"cell": {"a": 4.896}, "sites": [["Y", "4a", 0, 0, 0], ["N", "4b", 0.5, 0.5, 0.5]], "relaxed_in": "r²SCAN", "starting_structure": "a measured one from the Crystallography Open Database"}, "ground_state": {"method": "r²SCAN", "program": "dft", "energy_above_hull_meV_per_atom": 0, "magnetic_order": "none"}, "notes_on_the_results": {"notes": ["The undoped crystal's own electrons and holes change the coefficient by 10 μV/K or more up to 10¹⁸ per cm³ at 600 K and up to 10¹⁹ at 900 K, and the second set's often at heavier doping and lower temperature too. Those values hang on the gap, and on giving electrons and holes the same relaxation time. r²SCAN usually makes a gap too narrow. HSE06 gives these bands a gap of 1.07 eV.", "The bands have a gap of 0.56 eV, against a gap of 0.58 eV without spin–orbit coupling.", "Within 0.3 eV of their bottom, the conduction bands have minima at X (3 valleys). Valleys with a barrier of under 15 meV between them count as one.", "The remaining notes are on the crystal's structure and ground state.", "At its size, the gap in r²SCAN is typically 20 to 40% too narrow, by our tests, and can be under half the real one."]}, "run_times": {"this_property": ["r²SCAN+SOC single point with band energies, 4 runs (2 atoms, 9×9×9 k-mesh): from 5 s (bands at 60 k-points) to 9 s (bands at 78 k-points) on 4 vCPUs, summing to 25 s.", "BoltzTraP2, band interpolation and Boltzmann transport (2 atoms, 4 bands, 177 irreducible k-points): 25 s on 4 vCPUs (Intel Xeon).", "BoltzTraP2, band interpolation and search for valleys (2 atoms, 4 bands, 177 irreducible k-points): 37 s on 4 vCPUs (Intel Xeon).", "Together these used 5.8 vCPU-minutes."]}}